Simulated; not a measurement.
{"formula": "CaZr4N6", "space_group": "Cmcm", "property": "Bader charges", "method": {"name": "r²SCAN, with Bader's analysis of the density", "program": "our DFT code", "known_error": "In our tests on over 100 crystals, our DFT code's and VASP's mean charges of an element differed by 0.01 e in the median, and by about 0.3 e at most, in perchlorates, where our DFT code's match a calculation with all the electrons."}, "notes": ["Sites are numbered by element in the order of the structure's list, and are given only where an element's atoms differ by 0.05 e or more.", "A Bader charge is not an oxidation state: in a salt it's usually smaller, and in an alloy it also counts how the atoms share the space.", "Our own script averages the atoms' charges, and gives any maximum of the density on a bond between two like atoms of a non-metal or metalloid to those atoms."], "structure": {"cell": {"a": 3.218, "b": 10.722, "c": 16.601}, "sites": [["Ca", "4c", 0, 0.154, 0.25], ["Zr", "8f", 0, 0.1022, 0.6411], ["Zr", "8f", 0, 0.3679, 0.5486], ["N", "4a", 0, 0, 0], ["N", "4c", 0, 0.8141, 0.25], ["N", "8f", 0, 0.2657, 0.0795], ["N", "8f", 0, 0.4726, 0.6546]], "relaxed_in": "r²SCAN", "starting_structure": "a calculated one from the Alexandria database"}, "values": {"mean_charges_e": {"Ca": 1.5, "Zr": 2.31, "N": -1.79}, "charges_of_unlike_sites_e": {"N1": -1.85, "N2": -1.72, "N3": -1.84, "N4": -1.75}, "mean_basin_volumes_Å3": {"Ca": 11.9, "Zr": 10.9, "N": 14.6}}, "ground_state": {"method": "r²SCAN", "program": "our DFT code", "energy_above_hull_meV_per_atom": 0, "magnetic_order": "none"}, "notes_on_the_results": {"notes": ["The remaining notes are on the crystal's structure and ground state.", "At its size, the gap in r²SCAN is typically 20 to 40% too narrow, by our tests, and can be under half the real one."]}, "run_times": {"this_property": ["Our DFT code, r²SCAN single point with Bader charges (22 atoms, 160 k-points): 13 s on 16 vCPUs (AMD EPYC)."]}}